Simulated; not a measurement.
{"formula": "LiTl2CrCl6", "space_group": "P-3m1", "property": "effective masses", "method": {"name": "r²SCAN+U+rVV10 without spin–orbit coupling or phonons, as the bare bands' conductivity masses, averaged over each edge's carriers at 300 K", "program": "The DFT code and BoltzTraP2 26.3.1"}, "notes": ["A carrier's mass is the harmonic mean over directions.", "The distance to the next band is the least at one k-point, among the states within 0.1 eV of the edge.", "The masses are averaged over magnetic domains.", "Spin–orbit coupling on its heavy atoms can change the masses markedly.", "The moments are held in their order, which a real crystal may have lost at 300 K. Another order, even of nearly the same energy, can halve or double a heavy mass.", "Values are capped at 50 mₑ. A heavier mass is only rough, and the interpolation's noise can make it far too light.", "These masses can depend strongly on the U, and with the same U two codes differed by a quarter in one of our tests. Real carriers in such a crystal may hop as small polarons, which are left out.", "The remaining notes are on the crystal's structure and ground state.", "In our tests on five chlorides and bromides, the gap in r²SCAN with a U was up to 1.5 eV too narrow.", "r²SCAN+U+rVV10 can choose the wrong magnetic order, or give one to a crystal that really has none."], "caution": "Some of these results are doubtful; see the notes after them.", "values": {"electron_mass_mₑ": 3.6, "electron_masses_by_direction_mₑ": {"in the ab plane": 2.4, "along c": "over 50"}, "electron_density_of_states_mass_mₑ": 6.4, "effective_density_of_conduction_states_at_300_K_per_cm3": 4.1e+20, "distance_to_the_next_conduction_band_of_its_spin_eV": 0.09, "hole_mass_mₑ": 3.3, "hole_masses_by_direction_mₑ": {"in the ab plane": 2.4, "along c": 11}, "hole_density_of_states_mass_mₑ": 7.4, "effective_density_of_valence_states_at_300_K_per_cm3": 5e+20, "distance_to_the_next_valence_band_of_its_spin_eV": 0.01}, "structure": {"cell": {"a": 6.809, "c": 5.917}, "sites": [["Li", "1a", 0, 0, 0], ["Tl", "2d", "1/3", "2/3", 0.2791], ["Cr", "1b", 0, 0, 0.5], ["Cl", "6i", 0.162, 0.838, 0.7322]], "relaxed_in": "r²SCAN+U+rVV10 (U = 1 eV on Cr)", "starting_structure": "a calculated one, made by putting other elements into a structure from the Materials Project or the Crystallography Open Database and relaxing it with the learned potential PET-OMat"}, "ground_state": {"method": "r²SCAN+U+rVV10", "program": "dft", "energy_above_hull_meV_per_atom": 0, "magnetic_order": "antiferromagnetic"}, "notes_on_the_results": {"notes": ["Electrons: 2.44 mₑ in the ab plane and 80 along c, with a harmonic mean of 3.61. Their density-of-states mass, with all bands and valleys, is 6.40 mₑ. At the edge's own wavevector, the next band of its spin lies 0.21 eV higher. Among the states within 0.1 eV of the edge, that vertical distance falls to about 0.09 eV.", "The magnetic cell is twice as large as the crystal's primitive cell. That folds the bands, so the next band can be the same one, brought from another wavevector."], "on_the_method": {"known_error": "We have no test on magnets or on bands as narrow as its electrons' and holes', whose masses depend strongly on the functional and the U, and whose real carriers often hop as small polarons."}}, "run_times": {"this_property": ["r²SCAN+U+rVV10 single point with band energies, 6 runs (20 atoms, 144 k-points, spin-polarised): from 31 s (bands at 35 k-points) to 1.9 min (bands at 268 k-points) on 16 vCPUs, summing to 6.6 min.", "BoltzTraP2, band interpolation and Boltzmann transport (20 atoms, 18 bands, 518 irreducible k-points): 20 s on 4 vCPUs (AMD EPYC).", "Together these used 1.8 vCPU-hours."]}}